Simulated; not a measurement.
{"subject": "A step of wet etching: the Sn–O bond of Sn(OH)₃–OSn(OH)₃, attacked in water by H₂PO₄⁻, with 3 further water molecules", "context": "The cluster is a free molecule that stands for one site of SnO₂, with no lattice to hold it. A metal starts with at most four neighbours here, fewer than it has in many solids, and so may react far more easily than its film. Its levels include its uptake of water, which is taken to be fast, so they aren't like for like with a nonmetal's. It can take up only the case's own few waters, which it shares with any second metal, so it may still have too few. The etchant is met in hot phosphoric acid. Clusters and etchants are crossed systematically, so this needn't be a workable etch, and one step's rate isn't a film's etch rate.", "cluster_smiles": "[OH][Sn]([OH])([OH])[O:2][Sn:1]([OH])([OH])[OH]", "etchant_smiles": "[O-:3]P(O)(O)=O", "numbered_atoms": "1 is the centre, 2 leaves it, and 3 or an atom like it attacks. Protons on N, O, S and halogens are free to move, so the names are of the starting forms.", "total_charge": -1, "method": {"search": "A learned potential (OrbMol-v2), with a correction for the solvent that we fitted to DFT, searched at random for the complexes, intermediates and saddles, with protons passing directly or by way of the other molecules. It kept only paths on which the named etchant breaks the named bond, though a water may bind the centre too, and which leave the cluster's other bonds whole. So an attack by another of the molecules, on another bond or on a capping group may be faster. It also left out structures with a further bridge to a metal, which can be much lower. Most of that search ran on a quicker network that we taught to copy the potential, which then refined the lowest. A second search tried more of the waters on each metal, and other ways of sharing them and their protons, at the minima and saddles of the likelier paths, and a third did so again at those that then seemed to decide the barrier. DFT converged those that seemed clearly lower, and ωB97M-V chose among them. B3LYP-D4 binds each of a metal's ligands about 10 kJ/mol more weakly than ωB97M-V. That, and its liking for H₃O⁺, were then allowed for in choosing those forms, the paths and the side wells. All structures are closed shells, so no path by way of radicals, or of the solid's own electrons and holes, was searched.", "structures_and_vibrations": "B3LYP-D4 in PySCF, in a C-PCM continuum of water with SMD's radii (but at least 2 Å for metals), then converged the lowest candidates, followed each saddle downhill to both its ends by relaxations in short steps, and gave the vibrations, by differences of its forces. Its basis is def2-SVP on H to F, and def2-TZVP on heavier atoms without the main groups' f functions, with diffuse functions on N, chalcogens and halogens. Every structure, vibration and energy here is from DFT or beyond. ", "energies": "Final energies are single points by PySCF, in the def2-TZVPD basis with density fitting, in SMD's continuum of water at 25 °C, with SMD18's radii for Br and I and at least 2 Å for each metal. Elements past Kr have def2's scalar-relativistic core potentials, and there is no other relativity, no spin–orbit coupling and no counterpoise correction. The second continuum is C-PCM, with 1.2 times the van der Waals radii (1.32 Å for H, and at least 2.4 Å for metals) and no surface tensions. The values in a vacuum are on the same structures. There most ions with two or more negative charges don't bind their last electrons, which only the basis holds in. CCSD(T) is a composite estimate of its basis limit in a vacuum, with ωB97M-V's solvation energy added: Hartree–Fock in quadruple zeta, MP2's correlation extrapolated from triple and quadruple zeta (both by PySCF), and Psi4's DLPNO-CCSD(T) less its local MP2 in triple zeta, with its normal cut-offs, but for a tight one on pairs and looser ones on triples. The bases are jun-cc-pV(n+d)Z for H, B to F and Al to Cl, cc-pwCVnZ for the d block, and aug-cc-pwCVnZ less its highest diffuse shell for the heavier p block, with core potentials from Cu on. The d block's outer cores and the heavier p block's d shells are correlated, and other cores are frozen. On 14 small reactions of ours, the local approximation was 0.014 eV (0.6% of their mean size) from canonical CCSD(T) on average, and at most 0.04 eV (3%), and bound every complex a little too weakly.", "charges_and_bond_orders": "Charges, Wiberg's bond orders (both in intrinsic atomic orbitals) and frontier levels are ωB97M-V's in SMD. Atoms are numbered by their lines in that point's own structure, and angles are in degrees.", "free_energies": "A free energy adds to each method's energy the zero-point and thermal terms of a rigid rotor and harmonic oscillator, with Grimme's free-rotor entropy for soft modes, at 1 mol/L. Each state is the lowest arrangement that was found for it, with no symmetry number or entropy of conformers, so values are for one bond. Changes of conformer and of hydrogen bonds, the moves of protons away from an intermediate's centre or within the reactants' and products' complexes, and a metal's uptake of water are all taken to be fast.", "barriers_and_rates": "The barrier is the largest rise in free energy along the path, from the separate reactants, their complex, or any intermediate that is reached before that rise's top. B3LYP-D4, with estimated thermal terms, judges which minima off the path are so reached. But where such a minimum seemed deep enough to raise the barrier, and its way in lay within about 30 kJ/mol of that top, ωB97M-V at 25 °C settles it for all methods. Every method's barrier is along the path that is lowest by ωB97M-V, which needn't be its own lowest. Rates are Eyring's, with no tunnelling or recrossing. The continuum is that of pure water at 25 °C at every temperature, which is a rough stand-in for a hot or concentrated bath, and its own entropy is counted in the energy. Bringing molecules together costs a gas's entropy here, so a barrier from the separate reactants probably grows too fast with temperature, by roughly 15 kJ/mol in 100 K, and these rates give no reliable activation energy."}, "known_errors": "These calculations missed their check against measurements, in every method. On 31 measured rates of molecules in water, ωB97M-V's barriers are 13 kJ/mol (17%) off on average, which is over a hundredfold in rate. It orders 49 of 53 clearly different pairs of molecules' rates rightly, but its differences are about as far off as the measured ones are large. Against 19 etch rates of Si, Ge and their compounds, each taken as one site's barrier, it's 27 kJ/mol (30%) off, and orders only 16 of 21 clear pairs rightly, so it doesn't predict selectivities. Its 22 activation energies are 30 kJ/mol (51%) too low on average. No molecule tested an oxidation, fluoride's attack on Si, or any bond of Si or Ge but Si–O, and nothing tested HfO₂, ZrO₂, a low-k film or any III–V compound but AlN. For metals, ωB97M-V's barriers are 15 kJ/mol (29%) too low on average for eight exchanges on dissolved Al and Ga. Against nine etch rates of metals' oxides they are 44 (54%) too low, and order only 8 of 14 clear pairs rightly. In our own tests, three new searches in place of the one, with an earlier and less thorough way of following them up, moved 102 barriers by 4 kJ/mol (6%) on average, 13 of them by over 10, and by at most 26. Converging and vibrating the structures again in a triple-zeta basis on every atom moved 21 smaller cases' barriers by 1.2 kJ/mol (1.4%) on average, and by at most 4. The forces leave out the grid's response. Adding it, on a finer grid, moved 34 structures' free energies by 0.3 kJ/mol on average (0.4% of a typical barrier), and by at most 3.", "separate_reactants": {"about": "The zero of every level is the cluster alone at 1 mol/L, and the etchant together with its waters at 1 mol/L, each in the continuum. Its metal has taken up no more water there, so the other levels include any that it then binds.", "cluster": {"centre": "Sn6", "centre's_charge": 2.04, "centre's_neighbours": [{"atoms": "Sn6–O5", "group": "O(Sn), which leaves", "length_ang": 1.967, "bond_order": 0.71, "charge": -1.03, "hydrogen_bonds_accepted": 0}, {"atoms": "Sn6–O7", "group": "OH", "length_ang": 1.975, "bond_order": 0.72, "charge": -0.91, "hydrogen_bonds_accepted": 0, "angle_from_the_leaving_atom": 105}, {"atoms": "Sn6–O8", "group": "OH", "length_ang": 1.995, "bond_order": 0.66, "charge": -0.9, "hydrogen_bonds_accepted": 1, "angle_from_the_leaving_atom": 103}, {"atoms": "Sn6–O9", "group": "OH", "length_ang": 1.979, "bond_order": 0.71, "charge": -0.91, "hydrogen_bonds_accepted": 0, "angle_from_the_leaving_atom": 114}], "highest_filled_eV": -11.376, "lowest_empty_eV": -0.592}, "etchant_with_its_waters": {"molecules": "H₂PO₄⁻ + 3 H₂O", "highest_filled_eV": -10.132}}, "mechanism": "binding first: the metal takes a new group, beside its waters or in place of one, and the bond breaks afterwards", "lowest_path_found": [{"point": "the reactants' complex", "molecules": "Sn₂H₁₂O₁₀ + H₂PO₄⁻", "free_energy_at_25_C_kJ_per_mol": {"ωB97M-V": -91.6, "PBE0-D3(BJ)": -81.9, "r²SCAN-D4": -105.1, "LC-ωPBE-D3(BJ)": -91.8, "ωB97M-V in C-PCM": -106.7}, "energy_without_thermal_terms_by_ωB97M-V_kJ_per_mol": -172.0, "centre": "Sn6", "centre's_charge": 1.99, "centre's_neighbours": [{"atoms": "Sn6–O5", "group": "OH(Sn), which leaves", "length_ang": 2.122, "bond_order": 0.42, "charge": -0.88, "hydrogen_bonds_accepted": 0}, {"atoms": "Sn6–O7", "group": "OH", "length_ang": 2.029, "bond_order": 0.61, "charge": -0.96, "hydrogen_bonds_accepted": 0, "angle_from_the_leaving_atom": 175}, {"atoms": "Sn6–O8", "group": "OH", "length_ang": 2.026, "bond_order": 0.57, "charge": -0.88, "hydrogen_bonds_accepted": 1, "angle_from_the_leaving_atom": 84}, {"atoms": "Sn6–O9", "group": "OH", "length_ang": 2.03, "bond_order": 0.57, "charge": -0.88, "hydrogen_bonds_accepted": 1, "angle_from_the_leaving_atom": 85}, {"atoms": "Sn6–O16", "group": "OH", "length_ang": 1.995, "bond_order": 0.69, "charge": -0.94, "hydrogen_bonds_accepted": 0, "angle_from_the_leaving_atom": 89}]}, {"point": "saddle 1", "what": "Between the two ends of its descents, Sn6–O14 forms.", "unstable_mode_per_cm": "45i", "that_mode_mostly_changes": ["Sn6–O14"], "free_energy_at_25_C_kJ_per_mol": {"ωB97M-V": -81.5, "PBE0-D3(BJ)": -71.8, "r²SCAN-D4": -96.9, "LC-ωPBE-D3(BJ)": -83.8, "ωB97M-V in C-PCM": -95.1}, "energy_without_thermal_terms_by_ωB97M-V_kJ_per_mol": -157.9, "centre": "Sn6", "centre's_charge": 1.97, "centre's_neighbours": [{"atoms": "Sn6–O5", "group": "OH(Sn), which leaves", "length_ang": 2.089, "bond_order": 0.45, "charge": -0.84, "hydrogen_bonds_accepted": 0}, {"atoms": "Sn6–O7", "group": "OH", "length_ang": 2.06, "bond_order": 0.53, "charge": -0.89, "hydrogen_bonds_accepted": 1, "angle_from_the_leaving_atom": 81}, {"atoms": "Sn6–O8", "group": "OH", "length_ang": 2.003, "bond_order": 0.66, "charge": -0.96, "hydrogen_bonds_accepted": 0, "angle_from_the_leaving_atom": 133}, {"atoms": "Sn6–O9", "group": "OH", "length_ang": 2.068, "bond_order": 0.52, "charge": -0.86, "hydrogen_bonds_accepted": 1, "angle_from_the_leaving_atom": 85}, {"atoms": "Sn6–O14", "group": "O(P)", "length_ang": 3.147, "bond_order": 0.04, "charge": -1.02, "hydrogen_bonds_accepted": 2, "angle_from_the_leaving_atom": 74}, {"atoms": "Sn6–O16", "group": "OH", "length_ang": 2.002, "bond_order": 0.66, "charge": -0.94, "hydrogen_bonds_accepted": 0, "angle_from_the_leaving_atom": 112}]}, {"point": "intermediate 1", "what": "an intermediate with the bond whole, and a new group other than water on the metal", "molecules": "Sn₂H₁₄PO₁₄⁻", "free_energy_at_25_C_kJ_per_mol": {"ωB97M-V": -127.0, "PBE0-D3(BJ)": -107.3, "r²SCAN-D4": -138.4, "LC-ωPBE-D3(BJ)": -125.7, "ωB97M-V in C-PCM": -138.9}, "energy_without_thermal_terms_by_ωB97M-V_kJ_per_mol": -208.9, "centre": "Sn6", "centre's_charge": 1.95, "centre's_neighbours": [{"atoms": "Sn6–O5", "group": "OH(Sn), which leaves", "length_ang": 2.127, "bond_order": 0.4, "charge": -0.85, "hydrogen_bonds_accepted": 0}, {"atoms": "Sn6–O7", "group": "OH₂", "length_ang": 2.239, "bond_order": 0.31, "charge": -0.73, "hydrogen_bonds_accepted": 0, "angle_from_the_leaving_atom": 92}, {"atoms": "Sn6–O8", "group": "OH", "length_ang": 2.02, "bond_order": 0.62, "charge": -0.96, "hydrogen_bonds_accepted": 0, "angle_from_the_leaving_atom": 179}, {"atoms": "Sn6–O9", "group": "OH", "length_ang": 2.068, "bond_order": 0.51, "charge": -0.9, "hydrogen_bonds_accepted": 1, "angle_from_the_leaving_atom": 81}, {"atoms": "Sn6–O12", "group": "O(P)", "length_ang": 2.094, "bond_order": 0.44, "charge": -1.01, "hydrogen_bonds_accepted": 0, "angle_from_the_leaving_atom": 86}, {"atoms": "Sn6–O16", "group": "OH", "length_ang": 2.022, "bond_order": 0.61, "charge": -0.96, "hydrogen_bonds_accepted": 0, "angle_from_the_leaving_atom": 91}], "imaginary_modes_counted_as_real_per_cm": ["49i"]}, {"point": "held point 1", "what": "No lower saddle was found for this part, in which Sn6–O5 breaks. In its place this is the structure relaxed with O5–Sn6 held apart, from which DFT falls to the bonded side when it's let go.", "force_left_on_that_bond_eV_per_ang": 0.04, "free_energy_at_25_C_kJ_per_mol": {"ωB97M-V": -83.9, "PBE0-D3(BJ)": -71.2, "r²SCAN-D4": -96.8, "LC-ωPBE-D3(BJ)": -84.5, "ωB97M-V in C-PCM": -99.0}, "energy_without_thermal_terms_by_ωB97M-V_kJ_per_mol": -156.6, "centre": "Sn6", "centre's_charge": 1.98, "centre's_neighbours": [{"atoms": "Sn6–O5", "group": "OH(Sn), which leaves", "length_ang": 3.649, "bond_order": 0, "charge": -0.87, "hydrogen_bonds_accepted": 1}, {"atoms": "Sn6–O7", "group": "OH", "length_ang": 2.044, "bond_order": 0.55, "charge": -0.88, "hydrogen_bonds_accepted": 1, "angle_from_the_leaving_atom": 83}, {"atoms": "Sn6–O8", "group": "OH", "length_ang": 1.994, "bond_order": 0.67, "charge": -0.94, "hydrogen_bonds_accepted": 0, "angle_from_the_leaving_atom": 178}, {"atoms": "Sn6–O9", "group": "OH", "length_ang": 2.054, "bond_order": 0.56, "charge": -0.89, "hydrogen_bonds_accepted": 1, "angle_from_the_leaving_atom": 83}, {"atoms": "Sn6–O14", "group": "O(P)", "length_ang": 2.061, "bond_order": 0.49, "charge": -1.01, "hydrogen_bonds_accepted": 0, "angle_from_the_leaving_atom": 71}, {"atoms": "Sn6–O16", "group": "OH", "length_ang": 2.034, "bond_order": 0.57, "charge": -0.88, "hydrogen_bonds_accepted": 1, "angle_from_the_leaving_atom": 67}], "other_imaginary_modes_counted_as_real_per_cm": ["26i"]}, {"point": "the products' complex", "molecules": "SnH₈PO₉⁻ + SnH₆O₅", "free_energy_at_25_C_kJ_per_mol": {"ωB97M-V": -90.4, "PBE0-D3(BJ)": -75.5, "r²SCAN-D4": -105.5, "LC-ωPBE-D3(BJ)": -87.7, "ωB97M-V in C-PCM": -113.3}, "energy_without_thermal_terms_by_ωB97M-V_kJ_per_mol": -171.2, "centre": "Sn6", "centre's_charge": 1.94, "centre's_neighbours": [{"atoms": "Sn6–O5", "group": "OH(Sn), which leaves", "length_ang": 4.623, "bond_order": 0, "charge": -0.94, "hydrogen_bonds_accepted": 0}, {"atoms": "Sn6–O3", "group": "OH", "length_ang": 2.076, "bond_order": 0.51, "charge": -0.9, "hydrogen_bonds_accepted": 1}, {"atoms": "Sn6–O7", "group": "OH", "length_ang": 2.039, "bond_order": 0.57, "charge": -0.91, "hydrogen_bonds_accepted": 1}, {"atoms": "Sn6–O8", "group": "OH", "length_ang": 2.033, "bond_order": 0.6, "charge": -0.96, "hydrogen_bonds_accepted": 0}, {"atoms": "Sn6–O9", "group": "OH", "length_ang": 2.071, "bond_order": 0.52, "charge": -0.9, "hydrogen_bonds_accepted": 1}, {"atoms": "Sn6–O14", "group": "O(P)", "length_ang": 2.175, "bond_order": 0.37, "charge": -0.99, "hydrogen_bonds_accepted": 0}, {"atoms": "Sn6–O16", "group": "OH₂", "length_ang": 2.198, "bond_order": 0.34, "charge": -0.73, "hydrogen_bonds_accepted": 0}]}], "barrier": {"at_25_C_kJ_per_mol": {"ωB97M-V": 43.1, "PBE0-D3(BJ)": 36.1, "r²SCAN-D4": 41.6, "LC-ωPBE-D3(BJ)": 41.2, "ωB97M-V in C-PCM": 39.9}, "range_over_the_methods_kJ_per_mol": 7.0, "that_range_as_percent_of_ωB97M-V's_barrier": 16, "by_ωB97M-V_it_runs": "from intermediate 1 to held point 1", "its_parts_by_ωB97M-V_kJ_per_mol": {"energy_in_a_vacuum": 26.4, "the_continuum": 25.9, "zero_point_energy": -6.5, "thermal_enthalpy": 0.5, "minus_T_times_entropy": -3.2}, "the_same_rise_by_the_structures'_B3LYP-D4_kJ_per_mol": 46.3}, "rates": [{"celsius": 25, "barrier_by_ωB97M-V_kJ_per_mol": 43.1, "log10_of_the_rate_per_second_with_1_mol_per_L_of_etchant": {"ωB97M-V": 5.2, "PBE0-D3(BJ)": 6.5, "r²SCAN-D4": 5.5, "LC-ωPBE-D3(BJ)": 5.6, "ωB97M-V in C-PCM": 5.8}}, {"celsius": 80, "barrier_by_ωB97M-V_kJ_per_mol": 42.9, "log10_of_the_rate_per_second_with_1_mol_per_L_of_etchant": {"ωB97M-V": 6.5, "PBE0-D3(BJ)": 7.6, "r²SCAN-D4": 6.7, "LC-ωPBE-D3(BJ)": 6.8, "ωB97M-V in C-PCM": 7.0}}, {"celsius": 160, "barrier_by_ωB97M-V_kJ_per_mol": 42.8, "log10_of_the_rate_per_second_with_1_mol_per_L_of_etchant": {"ωB97M-V": 7.8, "PBE0-D3(BJ)": 8.6, "r²SCAN-D4": 8.0, "LC-ωPBE-D3(BJ)": 8.0, "ωB97M-V in C-PCM": 8.2}}], "other_minima": [{"point": "intermediate 2", "what": "an intermediate with the bond whole, and a new group other than water on the metal", "molecules": "Sn₂H₁₂PO₁₃⁻ + H₂O", "free_energy_at_25_C_kJ_per_mol": {"ωB97M-V": -123.2, "PBE0-D3(BJ)": -104.9, "r²SCAN-D4": -133.6, "LC-ωPBE-D3(BJ)": -122.1, "ωB97M-V in C-PCM": -138.1}, "energy_without_thermal_terms_by_ωB97M-V_kJ_per_mol": -205.3, "centre": "Sn6", "centre's_charge": 1.94, "centre's_neighbours": [{"atoms": "Sn6–O5", "group": "OH(Sn), which leaves", "length_ang": 2.133, "bond_order": 0.41, "charge": -0.86, "hydrogen_bonds_accepted": 0}, {"atoms": "Sn6–O7", "group": "OH", "length_ang": 2.05, "bond_order": 0.53, "charge": -0.88, "hydrogen_bonds_accepted": 1, "angle_from_the_leaving_atom": 84}, {"atoms": "Sn6–O8", "group": "OH", "length_ang": 2.022, "bond_order": 0.62, "charge": -0.96, "hydrogen_bonds_accepted": 0, "angle_from_the_leaving_atom": 178}, {"atoms": "Sn6–O9", "group": "OH", "length_ang": 2.013, "bond_order": 0.62, "charge": -0.95, "hydrogen_bonds_accepted": 0, "angle_from_the_leaving_atom": 91}, {"atoms": "Sn6–O13", "group": "O(P)", "length_ang": 2.203, "bond_order": 0.34, "charge": -1.0, "hydrogen_bonds_accepted": 1, "angle_from_the_leaving_atom": 87}, {"atoms": "Sn6–O14", "group": "O(P)", "length_ang": 2.198, "bond_order": 0.35, "charge": -1.02, "hydrogen_bonds_accepted": 1, "angle_from_the_leaving_atom": 85}]}], "ways_into_side_wells": [{"from": "intermediate 1", "to": "intermediate 2", "point": "saddle 2", "what": "Between the two ends of its descents, Sn6–O13 forms.", "unstable_mode_per_cm": "47i", "that_mode_mostly_changes": ["Sn6–O13"], "free_energy_at_25_C_kJ_per_mol": {"ωB97M-V": -99.4, "PBE0-D3(BJ)": -84.2, "r²SCAN-D4": -110.3, "LC-ωPBE-D3(BJ)": -100.4, "ωB97M-V in C-PCM": -110.8}, "energy_without_thermal_terms_by_ωB97M-V_kJ_per_mol": -177.3, "centre": "Sn6", "centre's_charge": 1.97, "centre's_neighbours": [{"atoms": "Sn6–O5", "group": "OH(Sn), which leaves", "length_ang": 2.11, "bond_order": 0.44, "charge": -0.86, "hydrogen_bonds_accepted": 0}, {"atoms": "Sn6–O7", "group": "OH", "length_ang": 2.03, "bond_order": 0.57, "charge": -0.87, "hydrogen_bonds_accepted": 1, "angle_from_the_leaving_atom": 84}, {"atoms": "Sn6–O8", "group": "OH", "length_ang": 2.018, "bond_order": 0.64, "charge": -0.95, "hydrogen_bonds_accepted": 0, "angle_from_the_leaving_atom": 163}, {"atoms": "Sn6–O9", "group": "OH", "length_ang": 1.997, "bond_order": 0.66, "charge": -0.94, "hydrogen_bonds_accepted": 0, "angle_from_the_leaving_atom": 96}, {"atoms": "Sn6–O13", "group": "O(P)", "length_ang": 3.059, "bond_order": 0.05, "charge": -1.05, "hydrogen_bonds_accepted": 1, "angle_from_the_leaving_atom": 80}, {"atoms": "Sn6–O14", "group": "O(P)", "length_ang": 2.05, "bond_order": 0.51, "charge": -1.02, "hydrogen_bonds_accepted": 0, "angle_from_the_leaving_atom": 86}]}], "net_reaction": {"about": "That bond's reaction with the neutral reagent, between separate molecules in the continuum with no explicit water, each at 1 mol/L but for water, which is pure. Against eight measured equilibria, ωB97M-V's net reactions are 28 kJ/mol (109%) too favourable for the four in which HF replaces a borate's OH, and 6 (47%) off on average for the rest.", "smiles": "O=P(O)(O)O + [OH][Sn]([OH])([OH])[O][Sn]([OH])([OH])[OH] >> O=P(O)(O)[O][Sn]([OH])([OH])[OH] + [OH][Sn]([OH])([OH])[OH]", "free_energy_at_25_C_kJ_per_mol": {"ωB97M-V": -15.8, "PBE0-D3(BJ)": -16.9, "r²SCAN-D4": -14.6, "LC-ωPBE-D3(BJ)": -17.3, "CCSD(T)": -12.1, "ωB97M-V in C-PCM": -7.7}, "energy_without_thermal_terms_by_ωB97M-V_kJ_per_mol": -6.9}, "other_saddles_or_held_points": {"about": "These are the structures' own B3LYP-D4 energies, with no thermal terms, above the reactants' complex. None is on the paths above.", "list": [{"between": ["intermediate 1", "an intermediate with the bond whole, and a new group other than water on the metal"], "is_a_saddle": true, "energy_kJ_per_mol": 32.9, "changing_bonds_ang": ["O–H 1.15", "O–H 1.29"]}, {"between": ["intermediate 1", "an intermediate with the bond whole, and a new group other than water on the metal"], "is_a_saddle": true, "energy_kJ_per_mol": 34.2, "changing_bonds_ang": ["O–H 1.15", "O–H 1.28", "O–H 1.73"]}, {"between": ["the products' complex", "intermediate 2"], "is_a_saddle": true, "energy_kJ_per_mol": 52.0, "changing_bonds_ang": ["O–Sn 3.06"]}, {"between": ["the reactants' complex", "an intermediate with the bond whole, and a new group other than water on the metal"], "is_a_saddle": true, "energy_kJ_per_mol": 63.6, "changing_bonds_ang": ["Sn–O 3.29"]}, {"between": ["the reactants' complex", "an intermediate with the bond whole, and a new group other than water on the metal"], "is_a_saddle": true, "energy_kJ_per_mol": 65.9, "changing_bonds_ang": ["Sn–O 2.85"]}]}, "starts_in_the_search": 9647, "doubts": ["Some of these results are doubtful; see the notes after them."], "series": ["M(OH)₃–OM(OH)₃, in which what changes is the element M", "Sn(OH)₃ bound to a metal through O, in which what changes is the group that leaves", "Sn(OH)₃–OSn(OH)₃ with each etchant"], "structures_ang": {"the separate cluster": ["O -0.421 2.334 -2.634", "Sn 0.180 0.632 -1.827", "O -1.184 -0.805 -1.900", "O 1.748 0.266 -2.974", "O 0.705 0.895 0.064", "Sn 0.072 -0.106 1.635", "O -0.636 1.274 2.857", "O -1.339 -1.302 0.886", "O 1.493 -1.067 2.622", "H -1.204 2.687 -2.177", "H -1.347 -1.128 -0.982", "H 2.152 -0.593 -2.761", "H -0.697 0.946 3.771", "H -1.331 -2.187 1.290", "H 1.810 -1.846 2.132"], "the reactants' complex": ["O 2.744 2.341 0.325", "Sn 1.152 1.110 0.184", "O 2.303 -0.131 -1.238", "O 0.070 1.937 1.711", "O -0.280 -0.373 0.021", "Sn -0.310 -2.482 -0.213", "O -0.223 -4.507 -0.315", "O 0.791 -2.471 1.487", "O 0.811 -2.123 -1.867", "O -4.507 2.219 -0.117", "P -3.065 1.843 -0.032", "O -2.395 2.655 1.173", "O -2.736 0.369 0.149", "O -2.334 2.376 -1.353", "O 2.142 -0.286 1.590", "O -2.301 -2.404 -0.307", "O 0.267 2.095 -1.370", "H 3.533 1.864 0.626", "H 1.781 -0.940 -1.583", "H 0.544 2.690 2.098", "H -1.328 2.255 -1.356", "H 2.167 0.056 2.499", "H 2.599 0.372 -2.015", "H -0.899 -4.855 -0.919", "H 1.218 -2.936 -2.209", "H 1.197 -3.332 1.675", "H 1.668 -1.191 1.628", "H -1.226 -0.008 0.091", "H -2.624 -1.482 -0.216", "H 0.683 2.957 -1.528", "H -1.443 2.380 1.381"], "saddle 1": ["O -1.074 -2.922 -1.772", "Sn 0.411 -1.642 -1.274", "O 1.003 -2.468 0.495", "O 1.788 -2.486 -2.484", "O -1.032 -0.417 -0.231", "Sn -1.421 1.618 0.035", "O -1.936 0.958 1.916", "O -0.294 3.154 0.653", "O -0.803 1.817 -1.929", "O 0.053 0.059 3.286", "P 1.512 0.338 2.712", "O 2.367 0.967 3.764", "O 2.114 -1.105 2.402", "O 1.368 1.104 1.398", "O 1.821 -0.072 -0.773", "O -3.322 2.087 -0.385", "O -0.015 -0.321 -2.940", "H -1.922 -2.624 -1.407", "H 0.361 -3.120 0.819", "H 2.318 -3.131 -1.989", "H -0.723 0.423 2.733", "H 1.642 0.431 0.122", "H -0.145 2.527 -2.012", "H -2.360 1.665 2.428", "H 1.646 -1.621 1.663", "H 0.460 2.711 1.099", "H -0.358 0.610 -2.594", "H -1.344 -0.894 0.558", "H -3.394 2.431 -1.290", "H -0.688 -0.677 -3.544", "H 1.969 0.597 -1.460"], "intermediate 1": ["O 1.199 0.676 1.401", "Sn 1.104 1.559 -0.474", "O 2.344 -0.185 -1.148", "O -0.372 2.802 0.272", "O -0.441 0.153 -0.919", "Sn -0.869 -1.859 -0.378", "O 0.650 -1.807 1.265", "O -1.256 -3.762 0.179", "O 0.772 -2.200 -1.589", "O -3.505 0.179 2.802", "P -2.320 0.264 1.907", "O -2.086 -1.043 1.118", "O -2.476 1.463 0.885", "O -1.027 0.591 2.764", "O 2.782 2.607 -0.039", "O -2.340 -1.959 -1.763", "O 1.052 2.248 -2.388", "H 1.425 -2.349 1.041", "H 1.787 -1.018 -1.363", "H -0.611 3.485 -0.374", "H -0.160 0.675 2.251", "H 1.173 -3.065 -1.410", "H 2.855 0.021 -1.947", "H 0.992 -0.854 1.384", "H -1.637 2.020 0.669", "H -0.857 -3.962 1.040", "H 3.047 3.153 -0.795", "H -1.278 0.635 -1.025", "H -2.295 -1.210 -2.376", "H 0.373 1.780 -2.899", "H 1.973 0.965 1.909"], "held point 1": ["O 2.164 -0.752 -1.033", "Sn 0.722 0.288 -2.372", "O 0.638 1.833 -0.781", "O 2.336 1.361 -2.978", "O -0.716 -0.628 -1.206", "Sn 0.217 -0.304 2.306", "O 1.414 1.191 1.593", "O 0.724 -0.057 4.219", "O -1.290 -1.678 2.561", "O -3.583 2.099 1.586", "P -2.681 0.984 1.201", "O -3.302 -0.428 1.577", "O -2.463 0.990 -0.360", "O -1.282 1.043 1.876", "O 0.880 -1.247 -3.702", "O 1.400 -1.601 1.280", "O -0.592 1.397 -3.455", "H 2.979 -0.247 -0.880", "H -0.276 2.132 -0.635", "H 2.805 0.875 -3.674", "H 0.987 1.571 0.144", "H 0.222 -0.662 4.789", "H -1.065 -2.569 2.251", "H -2.595 -1.058 1.952", "H 2.344 0.915 1.575", "H 1.485 -1.927 -3.369", "H -1.087 -1.400 -1.661", "H -1.778 0.296 -0.714", "H 1.054 -2.507 1.240", "H -1.503 1.179 -3.203", "H 1.844 -1.089 -0.126"], "the products' complex": ["O 1.962 -1.464 -1.370", "Sn 0.629 -0.206 -2.317", "O -0.379 1.797 2.568", "O 1.354 1.507 -1.612", "O -0.702 -1.699 -2.200", "Sn 0.443 -0.005 1.946", "O 1.946 1.003 1.007", "O 1.459 -0.513 3.632", "O -1.186 -1.129 2.557", "O -2.274 2.044 0.886", "P -2.176 0.687 0.084", "O -2.985 -0.408 0.886", "O -2.761 0.859 -1.280", "O -0.688 0.250 0.106", "O 1.324 -0.273 -4.203", "O 1.083 -1.869 0.974", "O -1.015 1.064 -3.172", "H 2.837 -1.048 -1.298", "H -0.686 1.743 3.486", "H 1.580 1.375 -0.654", "H -1.570 2.067 1.641", "H 2.270 0.014 3.708", "H -1.400 -0.947 3.486", "H -2.391 -0.782 1.636", "H 2.753 0.466 0.979", "H 2.118 -0.828 -4.257", "H -1.371 0.703 -4.001", "H -1.612 -1.366 -2.245", "H 1.731 -2.360 1.505", "H -1.780 1.059 -2.508", "H 1.490 -1.740 0.031"], "intermediate 2": ["O 2.196 -0.813 -0.921", "Sn 0.425 -0.499 -1.898", "O -1.555 0.339 -2.372", "O 0.742 1.634 -1.424", "O -0.458 -0.811 -0.010", "Sn -1.344 0.469 1.447", "O -2.444 1.151 -0.143", "O -2.136 1.714 2.830", "O -2.463 -1.057 2.135", "O 1.932 2.049 3.145", "P 1.359 1.151 2.107", "O 2.549 0.532 1.269", "O 0.346 1.838 1.105", "O 0.438 -0.001 2.644", "O 1.138 0.053 -3.704", "O 0.848 -2.537 1.645", "O -0.086 -2.357 -2.510", "H 2.955 -0.619 -1.493", "H -1.993 0.710 -1.509", "H 0.163 2.250 -1.902", "H -2.695 2.084 -0.054", "H -1.622 2.536 2.876", "H -2.306 -1.860 1.614", "H 0.886 -1.725 2.199", "H 0.627 1.827 -0.435", "H 1.072 -0.685 -4.330", "H 0.028 -1.536 0.466", "H 2.342 0.000 0.423", "H 1.760 -2.677 1.345", "H -0.537 -2.842 -1.801", "H -2.167 -0.320 -2.742"], "saddle 2": ["O 2.217 -0.697 -0.925", "Sn 0.413 -0.471 -1.861", "O -1.599 0.224 -2.436", "O 0.621 1.648 -1.424", "O -0.484 -0.741 0.042", "Sn -1.532 0.481 1.406", "O -2.459 1.186 -0.257", "O -2.249 2.068 2.427", "O -2.668 -0.978 2.160", "O 2.104 1.841 3.302", "P 1.440 1.216 2.117", "O 2.444 0.119 1.520", "O 0.995 2.154 0.997", "O 0.154 0.408 2.570", "O 1.100 0.025 -3.698", "O 0.967 -2.435 1.555", "O -0.019 -2.379 -2.375", "H 2.941 -0.373 -1.484", "H -2.052 0.649 -1.617", "H -0.111 2.218 -1.714", "H -2.754 2.106 -0.165", "H -1.756 2.183 3.255", "H -2.437 -1.838 1.771", "H 1.618 -1.747 1.794", "H 0.792 1.858 -0.418", "H 1.097 -0.752 -4.279", "H 0.033 -1.420 0.560", "H 2.326 -0.133 0.541", "H 1.466 -3.068 1.017", "H -0.436 -2.853 -1.638", "H -2.174 -0.498 -2.743"]}, "notes_on_the_results": {"doubts": ["The highest point of the climb is held point 1, and no saddle, so the barrier is only a rough one."]}, "run_times": ["search by a learned potential (OrbMol-v2) plus a model of solvation (31 atoms): 1,114 s on 32 vCPUs (Intel Xeon).", "convergence of saddles, with the descents to their ends, by B3LYP-D4 in C-PCM water, in PySCF, 11 runs (31 atoms): 728 to 2,404 s each on 16 vCPUs (AMD EPYC, Intel Xeon).", "relaxation of the lowest candidates by B3LYP-D4 in C-PCM water, in PySCF, 8 runs (31 atoms): 463 to 1,072 s each on 16 vCPUs (AMD EPYC, Intel Xeon).", "search by a learned potential (OrbMol-v2) plus a model of solvation, 6 runs (14 to 31 atoms): 139 to 1,798 s each on 16 vCPUs (AMD EPYC).", "vibrations by B3LYP-D4 in C-PCM water, in PySCF, 7 runs (31 atoms): 1,454 to 2,838 s each on 32 vCPUs (AMD EPYC, Intel Xeon).", "def2-TZVPD single points in PySCF, in four functionals in SMD water, and in ωB97M-V also in C-PCM and a vacuum, 13 runs (31 atoms): 1,453 to 2,179 s each on 8 vCPUs (AMD EPYC, Intel Xeon).", "relaxation of the lowest candidates by B3LYP-D4 in C-PCM water, in PySCF, 2 runs (14 to 15 atoms): 271 to 288 s each on 8 vCPUs (AMD EPYC).", "vibrations by B3LYP-D4 in C-PCM water, in PySCF, 3 runs (14 to 16 atoms): 207 to 254 s each on 16 vCPUs (AMD EPYC, Intel Xeon).", "relaxation of the lowest candidates by B3LYP-D4 in C-PCM water, in PySCF, 3 runs (8 to 16 atoms): 66 to 199 s each on 4 vCPUs (AMD EPYC).", "search by a learned potential (OrbMol-v2) plus a model of solvation, 2 runs (8 to 9 atoms): 143 to 161 s each on 4 vCPUs (AMD EPYC).", "vibrations by B3LYP-D4 in C-PCM water, in PySCF, 2 runs (8 to 9 atoms): 79 to 149 s each on 4 vCPUs (AMD EPYC, Intel Xeon).", "def2-TZVPD single points in PySCF, in four functionals in SMD water, and in ωB97M-V also in C-PCM and a vacuum, 5 runs (8 to 16 atoms): 89 to 378 s each on 4 vCPUs (AMD EPYC)."]}